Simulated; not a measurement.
{"formula": "CsRbGeOSeS", "space_group": "C2/m", "property": "electric field gradients and quadrupole couplings", "method": {"name": "r²SCAN+rVV10", "program": "dft", "known_error": "In our tests on 74 crystals, 83 quadrupole couplings of various elements lay typically 10% from the measured ones, and within 25% four times in five, though small ones can be far off."}, "notes": ["The gradients are for atoms at rest. Vzz is the tensor's principal value of largest size. A coupling is the size of eQVzz/h, for the isotope's tabulated quadrupole moment Q (Stone, IAEA, INDC(NDS)-0833, 2021).", "The remaining notes are on the crystal's structure and ground state.", "The gap in r²SCAN+rVV10 is typically 20 to 30% too narrow, by our tests."], "caution": "Some of these results are doubtful; see the notes after them.", "values": {"sites": {"Cs": {"Vzz_1e21_V_per_m2": 8.62, "asymmetry": 0.64, "isotope": "133Cs", "quadrupole_coupling_size_MHz": 0.715, "highest_NQR_line_MHz": 0.147}, "Rb": {"Vzz_1e21_V_per_m2": 3.6, "asymmetry": 0.01, "Vzz_axis": "towards a neighbouring S", "isotope": "87Rb", "quadrupole_coupling_size_MHz": 11.6, "highest_NQR_line_MHz": 5.81}, "Ge": {"Vzz_1e21_V_per_m2": 9.35, "asymmetry": 0.35, "isotope": "73Ge", "quadrupole_coupling_size_MHz": 44.3, "highest_NQR_line_MHz": 7.31}, "O": {"Vzz_1e21_V_per_m2": -9.3, "asymmetry": 0.95, "isotope": "17O", "quadrupole_coupling_size_MHz": 5.76, "highest_NQR_line_MHz": 1.53}, "Se": {"Vzz_1e21_V_per_m2": 36.9, "asymmetry": 0.19}, "S": {"Vzz_1e21_V_per_m2": 16.0, "asymmetry": 0.1, "isotope": "33S", "quadrupole_coupling_size_MHz": 26.8, "highest_NQR_line_MHz": 13.4}}}, "structure": {"cell": {"a": 14.338, "b": 6.925, "c": 9.666, "beta": 129.78}, "sites": [["Cs", "4i", 0.0653, 0, 0.296], ["Rb", "4i", 0.3243, 0, 0.2162], ["Ge", "4i", 0.3936, 0, 0.8334], ["O", "4g", 0, 0.3163, 0], ["Se", "4i", 0.2124, 0, 0.7782], ["S", "4i", 0.3865, 0, 0.6042]], "relaxed_in": "r²SCAN+rVV10", "starting_structure": "a calculated one from the Open Quantum Materials Database"}, "ground_state": {"method": "r²SCAN+rVV10", "program": "dft", "energy_above_hull_meV_per_atom": 21, "magnetic_order": "none"}, "notes_on_the_results": {"notes": ["Where the asymmetry is near 1, Vzz's sign and axis say little."]}, "run_times": {"this_property": ["r²SCAN+rVV10 single point with electric field gradients (12 atoms, 120 k-points): 19 s on 16 vCPUs (Intel Xeon)."]}}